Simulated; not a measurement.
{"formula": "Li2PbSiSe4", "space_group": "Cm", "property": "refractive index and optical absorption", "method": {"name": "r²SCAN by independent particles, moved to HSE06's gap, without excitons, local fields, phonons or spin–orbit coupling", "program": "dft", "known_error": "In our tests on 54 crystals with direct gaps over 1.2 eV, it missed the refractive index measured below the gap by 3% on average, while Abbe numbers were about a quarter too high, and absorption near the edge was often only half the measured."}, "notes": ["If p, d or f levels of Pb form a band edge, spin–orbit coupling mixes them, which can brighten a weak or forbidden transition, though not one that parity forbids.", "The onsets share the error of HSE06's gap. In our tests on 56 compounds of Tl, Pb or Bi, HSE06 without spin–orbit coupling missed the measured gap by 0.5 eV on average, and was usually too wide.", "Coordinates of k are in the reciprocal axes of the conventional cell.", "The remaining notes are on the crystal's structure and ground state.", "The gap in r²SCAN is typically 20 to 30% too narrow, by our tests.", "With spin–orbit coupling a gap in r²SCAN is usually too narrow, so it needn't be nearer the real one than the gap without."], "caution": "Some of these results are doubtful; see the notes after them.", "structure": {"cell": {"a": 8.153, "b": 9.628, "c": 6.296, "beta": 129.84}, "sites": [["Li", "4b", 0, 0.2497, 0], ["Pb", "2a", 0.0249, 0, 0.5332], ["Si", "2a", 0.4956, 0, 0.4906], ["Se", "2a", 0.1455, 0, 0.098], ["Se", "2a", 0.5162, 0, 0.8688], ["Se", "4b", 0.1593, 0.3061, 0.4999]], "relaxed_in": "r²SCAN", "starting_structure": "a calculated one from the Open Quantum Materials Database"}, "values": {"refractive_index_at_long_wavelengths": 2.69, "electronic_permittivity": 7.25, "refractive_index_at_589_nm": 3.04, "refractive_index_at_589_nm_by_polarisation": {"at 56° from c": 2.97, "at 16° from a": 3.04, "along b": 3.1}, "birefringence_at_long_wavelengths": 0.066, "birefringence_at_589_nm": 0.137, "abbe_number": null, "onset_of_direct_absorption_at_1_per_μm_eV": 2.56, "onset_above_band_gap_eV": 0.12, "onset_of_direct_absorption_at_10_per_μm_eV": 2.74, "direct_absorption_at_589_nm_per_μm": 0, "efficiency_of_an_ideal_solar_cell_0.5_μm_thick_by_direct_absorption_percent": 10.7}, "ground_state": {"method": "r²SCAN", "program": "dft", "energy_above_hull_meV_per_atom": 6, "magnetic_order": "none"}, "notes_on_the_results": {"notes": ["Every transition is moved up by 0.33 eV, which makes the least direct gap 2.54 eV, as in HSE06. The band gap in HSE06 is 2.44 eV, and without phonons nothing is absorbed between the two.", "The transition across r²SCAN's least direct gap, at a point near k = (0.2, 0.7, −0.45), is weak: its Kane energy 2|p|²/m is 0.96 eV, as a mean over polarisations. The first transition at that point whose mean Kane energy is 1 eV or more lies 0.52 eV higher.", "The polarisations' onsets lie close together: their spread, from where one reaches 1 per μm to where all do, is 0.07 eV.", "Up to 10 eV, the mean ε₂, smoothed by 0.1 eV, has peaks of 10 at 3.7 eV and 8.4 at 6.9 eV.", "The mean index rises by 0.5172 from 656 to 486 nm, for an Abbe number of 3.9, which doesn't count, since the crystal absorbs at or near those wavelengths.", "Sunlight (AM1.5G) offers 7.0 mA/cm² above the band gap of 2.44 eV, of which a film 500 nm thick on a mirror, with no reflection at its front, absorbs 5.5 by direct transitions. With only the radiative loss of a perfect absorber with that gap, a film's efficiency would be 10.7%.", "Spin–orbit coupling, which is left out, narrows the least direct gap by 0.78 eV, and may move the onsets by as much. The absorption at 589 nm could then be much stronger. A solar cell's efficiency could be far from this one."]}, "run_times": {"this_property": ["HSE06 single point with band energies (8 atoms, 60 k-points, bands at 8 k-points): 15 s on 16 vCPUs (AMD EPYC).", "r²SCAN single point with independent-particle optics (8 atoms, 90 k-points, 80 bands, k·p interpolation between the k-points): 26 s on 4 vCPUs (AMD EPYC).", "r²SCAN single point with independent-particle optics (8 atoms, 90 k-points, 1 k-point for the optics, 15 empty bands): 11 s on 4 vCPUs (AMD EPYC).", "Together these used 6.5 vCPU-minutes."]}}